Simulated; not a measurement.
{"film": "amorphous In–Ga–Zn oxide (In:Ga:Zn = 5:1:6)", "defect": "one H in an oxygen vacancy", "method": "Plane-wave PAW DFT in VASP 6.6.1, with the potentials In_d, Ga_d_GW, Zn, O and H, at 450 eV, in a periodic amorphous cell of about 72 metal atoms, made self-consistent at the one k-point (¼, ¼, ¼). Each run begins with a rough one in PBEsol, which in a charged cell gives a BRMIX warning, as it starts from neutral atoms. Every run is a single point at a structure that r²SCAN relaxed in our DFT code, in a cell that a learned potential had quenched. A defect's structure is a minimum from a search about one site. It needn't be the lowest there, nor its charge the stable one. The cell has one defect for about 100 O, and a uniform background cancels any charge. Its O are matched to the perfect film's by the least movement, which also names any vacant site, and a distance from the defect is from the nearest of that site and its H. r²SCAN and LAK are meta-GGAs, and HSE06 is a screened hybrid. A quadrupole coupling, as NMR sees it, is C_Q = eQV_zz/h, where V_zz is the largest principal value in size of the electric field gradient at the nucleus, with the atoms at rest and no spin. η is that tensor's asymmetry, from 0 to 1, and near 1 the sign of C_Q means little. Q is 2.85783 for ²H, −25.58 for ¹⁷O, 772 for ¹¹⁵In, 107 for ⁷¹Ga and 122 for ⁶⁷Zn, in mb (Pyykkö, Mol. Phys. 116, 1328, 2018), the last good to 8%. The cores are frozen, so their polarisation is left out. The atoms described are any H, any hydroxyl's O, the nearest metal to any H on metal and, where electrons are trapped, the nearby metal or pair of metals whose spheres gain most s electrons in r²SCAN. Beside an H, those must also match the metals that hold the electrons in our DFT code. If that leaves no O or no metal, the most changed one is added, which is that within 4 Å whose 1s level the defect moves most, up or down. In, Ga and Zn count as bonded to O within 2.65, 2.35 and 2.5 Å, and to H within 2.45, 2.2 and 2.25, and H to O within 1.3.", "film's_making": "The film is modelled by 7 cubic, periodic and stoichiometric cells of 162 atoms, with no surface and no hydrogen of their own. A learned potential cooled each from a melt, at 10 K/ps from 1,900 to 700 K, at no pressure. 1 more of this film's cells was dropped for beginning to crystallise. r²SCAN relaxed the cells to zero pressure, though a cube keeps a shear stress of about 1 GPa, and aged them: it put a vacancy (neutral, and +2) or a proton at each O, or a hydride beside each metal atom, relaxed, undid that and relaxed again, and kept any form that was over 0.04 eV lower with no O–O or metal–metal bond. A wider search can still find lower ones. A sputtered or ALD film isn't made so, and its structure may differ.", "known_errors": "Against PySCF's r²SCAN with all electrons in 11 small molecules, the gradients at In, Ga and Zn were on average 10 to 12% too small with the usual potentials, and 2 to 4% with semicore ones, which free the next s and p shells. With either they were about 4% too small at O, and 3% too large at H. In four cells of amorphous InGaZnO₄, semicore potentials raised In's by 10%, Ga's by 9% and Zn's by 4%. No value here is corrected for that. In five defects' cells with the usual potentials, a cutoff of 600 eV or four k-points moved an element's in r²SCAN by under 1% on average. No larger cell was tried, and no second code has repeated a film.", "lab_check": "Against seven measured couplings of Zn, Ga and O in crystalline oxides and hydroxides, r²SCAN's median miss was 20%, which misses our bar of 15%, LAK's 20% and HSE06's 18%. r²SCAN's were 20 to 26% too small at three Ga, 43% at the one Zn, and up to 17% too large at three O. With semicore potentials, which we tried afterwards, its median miss was 18%. We found none at In or H, or in a film.", "series": "Quadrupole couplings: single H atoms in oxygen vacancies in amorphous In–Ga–Zn oxide (In:Ga:Zn = 5:1:6)", "cell": {"name": "cell 7, site 121", "atoms_with_no_defect": "In30 Ga6 Zn36 O90", "side_Å": 12.73, "film's_density_g/cm³": 6.14}, "charge": "+1", "hydrogen_is": "H on metal", "metals_about_the_vacant_site_in_the_perfect_film": "In2Ga", "atoms_within_4_Å_of_the_defect_or_described_below,_by_their_numbers_in_this_cell,_xyz_in_Å": "the vacant site: -0.19 -0.04 0.17; H 161: 0.00 0.00 0.00; Ga 32: 0.99 0.35 -1.18; In 9: 0.33 1.08 2.31; In 1: -2.48 -0.77 -0.50; O 83: 1.76 -0.36 2.00; O 113: -1.05 -1.98 -1.49; O 119: 0.79 2.16 -1.54; O 75: -2.83 1.08 0.41; O 135: 2.82 0.08 -0.65; O 156: -2.24 -1.73 1.42; O 82: 1.09 -0.50 -2.84; Zn 63: 2.67 -1.45 0.67; O 120: -0.23 2.81 1.45; O 136: 2.04 -2.68 -0.81; In 17: 0.09 -3.55 -0.69; O 79: -0.33 -0.25 3.81; Zn 64: -1.97 -1.04 3.21; Zn 43: 3.42 1.52 0.45; Zn 57: 0.85 3.89 0.19", "about_this_form": ["The perfect film here is a lower form of the cell, to which the search for this defect led."], "nuclei": [{"nucleus": "²H of atom 161", "is": "an H on metal", "neighbours_(and_how_many_O_each_metal_has)": "Ga at 1.58 Å (3 O); nearest O at 2.69 and 2.69 Å", "C_Q_MHz": {"r²SCAN": 0.071, "LAK": 0.074, "HSE06": 0.072}, "η": {"r²SCAN": 0.15, "LAK": 0.15, "HSE06": 0.15}}, {"nucleus": "¹⁷O of atom 120", "is": "the most changed O within 4 Å", "neighbours_(and_how_many_O_each_metal_has)": "Zn at 1.98 Å (5 O), In at 2.01 Å (4 O), In at 2.04 Å (4 O)", "from_the_defect_Å": 3.12, "in_the_perfect_film": "Zn at 1.95 Å (4 O), In at 2.01 Å (4 O), In at 2.05 Å (5 O)", "moved_from_there_Å": 0.03, "in_the_perfect_film_in_r²SCAN": {"C_Q_MHz": 6.4, "η": 0.27}, "C_Q_MHz": {"r²SCAN": 6.44, "LAK": 5.98, "HSE06": 6.71}, "η": {"r²SCAN": 0.4, "LAK": 0.39, "HSE06": 0.42}}, {"nucleus": "⁷¹Ga of atom 32", "is": "the nearest metal to an H on metal", "neighbours": "O at 1.85, 1.86 and 1.93 Å; H at 1.58 Å; nearest metal In at 3.05 Å", "from_the_defect_Å": 1.58, "in_the_perfect_film": "O at 1.82, 1.85, 1.87 and 1.92 Å; nearest metal In at 3.03 Å", "moved_from_there_Å": 0.05, "in_the_perfect_film_in_r²SCAN": {"C_Q_MHz": -16.4, "η": 0.8}, "C_Q_MHz": {"r²SCAN": -20.4, "LAK": -20.2, "HSE06": -20.8}, "η": {"r²SCAN": 0.78, "LAK": 0.79, "HSE06": 0.78}}], "other_atoms_within_4_Å": {"columns": "the atom (and its neighbours), its distance from the defect in Å, C_Q in MHz in the perfect film in r²SCAN, the same here in r²SCAN, LAK and HSE06, and η here in r²SCAN", "rows": ["In 9 (4 O, was 5 O) 2.48 276 -375 -371 -400 0.81", "In 1 (5 O) 2.49 -189 -273 -271 -291 0.25", "O 83 (InZn2, was InZn3) 2.69 3.42 4.55 4.23 4.76 0.88", "O 113 (In2Zn, was In3Zn) 2.69 3.87 5.11 4.84 5.23 0.43", "O 119 (In2GaZn, was In3Ga) 2.76 -4.21 -4.17 -3.95 -4.37 0.53", "O 75 (In2Zn) 2.87 4.74 4.64 4.36 4.84 0.73", "O 135 (GaZn3) 2.90 2.07 1.83 1.84 1.87 0.55", "O 156 (InGaZn) 2.93 4.54 4.70 4.30 4.97 0.53", "O 82 (In2GaZn) 3.08 3.01 3.42 3.26 3.61 0.43", "Zn 63 (4 O) 3.11 30.2 26.5 27.1 27.2 0.31", "O 136 (In2Zn2) 3.47 4.36 4.32 4.12 4.48 0.38", "In 17 (5 O) 3.62 372 359 356 379 0.78", "O 79 (InZn3) 3.65 2.88 3.06 2.90 3.20 0.83", "Zn 64 (4 O) 3.67 20.4 19.2 19.6 19.6 0.48", "Zn 43 (4 O) 3.77 -21.9 -20.9 -21.2 -22.1 0.40", "Zn 57 (5 O, was 4 O) 3.99 12.9 -11.3 -11.6 -11.6 0.89"]}, "run_times": ["r²SCAN ground state, with core levels and field gradients, in VASP, 2 runs (162 atoms): 625 to 640 s each on 16 vCPUs (AMD EPYC, Intel Xeon).", "LAK ground state, with core levels and field gradients, in VASP (162 atoms): 582 s on 16 vCPUs (Intel Xeon).", "HSE06 ground state, with core levels and field gradients, in VASP (162 atoms): 2,277 s on 16 vCPUs (Intel Xeon)."]}